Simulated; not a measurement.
{"formula": "Na2TlOsBr8", "space_group": "P2/m", "property": "orbital make-up of the electronic states", "method": {"name": "r²SCAN+rVV10, with Löwdin's projections of the states", "program": "our DFT code", "known_error": "In our tests on 61 crystals, our DFT code and VASP agreed within 0.05 eV on a centre and 1 point on a share nine times in ten, but another choice of orbitals often changes a share by 10 to 60% of itself, and typically moves a centre by 0.1 eV, or by 0.3 for an early metal's d and 0.7 for a metal's p."}, "notes": ["Our DFT code projects the states on free atoms' orbitals, made orthogonal by Löwdin's method, and our own script averages over energy, so counts and shares are approximate.", "A shell's centre is the mean energy of the middle 80% of its filled states, over all its element's atoms, and its marks are the means around their 10% and 90% points. Its count includes its share of the bonds, so a formally empty shell has one too.", "Energies are from the valence-band top, and states are counted down to −12 eV, or −17 for Tl 6s, Tl 6p and Br 4p. A shell may have gaps between its marks, so its centre is a mean and needn't be a level. Weight in a distant band can pull a mark far out, and the centre too.", "The shares of the highest filled and the lowest empty state are means over any states that are degenerate with them. Those within 0.3 eV can differ, since a flatter band nearby can outweigh that state.", "The rest of the states lies in shells that aren't named, such as most elements' outer s, or in no orbital, as between the atoms. Most metals' empty p shells aren't projected on, so their neighbours' counts and shares take in part of that weight.", "These states are calculated without spin–orbit coupling, which would split Br 4p, Os 5d and Tl 6p.", "The remaining notes are on the crystal's structure and ground state.", "Without a U, the gap in r²SCAN+rVV10 of a compound with moments on an open d shell can be several times too narrow.", "The magnetic orders were compared without spin–orbit coupling, which is strong on Os, and can change which is lowest.", "r²SCAN+rVV10 can choose the wrong magnetic order, or give one to a crystal that really has none."], "values": {"filled_shells": {"Tl 6s": {"electrons_per_atom": 1.4, "centre_eV": -6.24, "lower_mark_eV": -9.1, "upper_mark_eV": -2.1}, "Tl 6p": {"electrons_per_atom": 1.3, "centre_eV": null, "lower_mark_eV": null, "upper_mark_eV": -2.4}, "Os 5d": {"electrons_per_atom": 6.5, "centre_eV": -2.72, "lower_mark_eV": -5.0, "upper_mark_eV": -0.2}, "Br 4p": {"electrons_per_atom": 5.3, "centre_eV": -2.9, "lower_mark_eV": -5.0, "upper_mark_eV": -1.6}}, "shares_within_0.3_eV_of_the_valence_band_top_percent": {"Os 5d": 65, "Br 4p": 33, "the rest": 2}, "shares_within_0.3_eV_of_the_conduction_band_bottom_percent": {"Os 5d": 45, "Br 4p": 37, "Tl 6s": 15, "the rest": 3}, "shares_of_the_highest_filled_state_percent": {"Os 5d": 62, "Br 4p": 36, "the rest": 1}, "shares_of_the_lowest_empty_state_percent": {"Br 4p": 58, "Tl 6s": 39, "the rest": 3}}, "structure": {"cell": {"a": 6.01, "b": 8.152, "c": 7.005, "beta": 92.14}, "sites": [["Na", "2i", 0, 0.2457, 0], ["Tl", "1c", 0, 0, 0.5], ["Os", "1f", 0, 0.5, 0.5], ["Br", "2m", 0.2754, 0, 0.1864], ["Br", "2n", 0.2369, 0.5, 0.2126], ["Br", "4o", 0.2422, 0.2808, 0.6462]], "relaxed_in": "r²SCAN+rVV10", "starting_structure": "a calculated one from the Alexandria database"}, "ground_state": {"method": "r²SCAN+rVV10", "program": "our DFT code", "energy_above_hull_meV_per_atom": 48, "magnetic_order": "antiferromagnetic"}, "notes_on_the_results": {"notes": ["Part of Tl 6p lies far down, among the s bands, which pull its lower mark down to −15.7 eV, and can pull its centre too, which comes out at −6.87 eV, so neither is given as a value."]}, "run_times": {"this_property": ["Our DFT code, r²SCAN+rVV10 single point with density of states (24 atoms, 4×4×4 k-mesh, 7×7×7 k-mesh for the density of states, spin-polarised): 4.0 min on 16 vCPUs (Intel Xeon)."]}}